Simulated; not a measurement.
{"formula": "MoFePt4", "space_group": "C2/m", "property": "magnetic moments under pressure", "method": {"name": "r²SCAN, from cells of slightly less and more volume with the shape and atoms relaxed, at 0 K", "program": "dft", "known_error": "In our tests of r²SCAN on three strongly magnetic metals, the net moment's fall with pressure was within 12% of the measured one in two of them, but three times too small in YFe₂, and in 29 crystals whose d ln m/d ln V was 1 or more, another meta-GGA found no magnetic order in half, and typically differed by a factor of two in the rest."}, "notes": ["The values leave out spin–orbit coupling.", "The remaining notes are on the crystal's structure and ground state.", "r²SCAN puts the magnetic metals Cr, Fe and Co too low in energy beside many of their compounds, so one that has been made can seem unstable, most of all where that element is among its competing phases.", "r²SCAN can give a metal moments that are too large, or that the real one lacks, and can choose the wrong order."], "values": {"log_moment_slope_with_log_volume": 0.76, "hydrostatic_bulk_modulus_GPa": 258}, "structure": {"cell": {"a": 4.739, "b": 8.366, "c": 4.748, "beta": 109.26}, "sites": [["Mo", "2a", 0, 0, 0], ["Fe", "2d", 0, 0.5, 0.5], ["Pt", "4g", 0, 0.337, 0], ["Pt", "4h", 0, 0.1609, 0.5]], "relaxed_in": "r²SCAN", "starting_structure": "a calculated one from the Alexandria database"}, "ground_state": {"method": "r²SCAN", "program": "dft", "energy_above_hull_meV_per_atom": 42, "magnetic_order": "antiferromagnetic"}, "notes_on_the_results": {"notes": ["With 2% less and more volume (steps of 0.02 in ln V), and the shape and atoms relaxed, in the same magnetic order, the pressure changes by +5.43 and −4.90 GPa, which is a bulk modulus of 258 GPa. Each 1% of volume changes a by 0.28%, b by 0.40% and c by 0.29%, and the angles too.", "The integral of the spin density's size, which is 0.72 μB per atom, changes by −1.54% when squeezed and by +1.52% when stretched, so d ln m/d ln V is 0.76."]}, "run_times": {"this_property": ["r²SCAN relaxation in a fixed cell, 7 runs (24 atoms, 324 k-points, spin-polarised): from 3.5 min (2 steps) to 5.5 min (4 steps) on 16 vCPUs, summing to 32 min."]}}